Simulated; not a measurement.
{"formula": "Ca4CuIn12", "space_group": "Im-3m", "property": "plasma frequency and Fermi velocity", "method": {"name": "r²SCAN", "program": "The DFT code and BoltzTraP2 26.3.1", "known_error": "In our tests on 28 metals, its plasma frequencies missed the measured ones by 13% in the median and were mostly too high, most of all in the magnets Fe and FeSn, at 1.7 and 2.6 times the measured."}, "notes": ["BoltzTraP2 interpolated the bands from 2360 irreducible k-points. The sums over the Fermi surface are at 300 K, without spin–orbit coupling. The plasma frequency is Drude's, unscreened. All electrons are taken to have one mean free path λ, which isn't calculated. Correlations that make electrons heavier are left out."], "structure": {"cell": {"a": 9.473}, "sites": [["Ca", "8c", 0.25, 0.25, 0.25], ["Cu", "2a", 0, 0, 0], ["In", "12d", 0.25, 0, 0.5], ["In", "12e", 0.2796, 0, 0]], "relaxed_in": "r²SCAN", "starting_structure": "a calculated one from the Alexandria database"}, "values": {"plasma_frequency_eV": 5.24, "rms_fermi_velocity_1e5_m_per_s": 7.71, "resistivity_times_mean_free_path_1e-16_ohm_m2": 14.6}, "ground_state": {"method": "r²SCAN", "program": "dft", "energy_above_hull_meV_per_atom": 54, "magnetic_order": "none"}, "notes_on_the_results": {"notes": ["On their own k-mesh, these sums have 0.44 states per eV and atom at the Fermi level."]}, "run_times": {"this_property": ["r²SCAN single point with band energies (17 atoms, 5×5×5 k-mesh, bands at 16 k-points): 23 s on 4 vCPUs (AMD EPYC).", "r²SCAN single point with band energies, 13 runs (17 atoms, 5×5×5 k-mesh): from 10 s (bands at 29 k-points) to 87 s (bands at 1,180 k-points) on 16 vCPUs (AMD EPYC), summing to 9.5 min.", "BoltzTraP2, band interpolation and Boltzmann transport, 7 runs (17 atoms, 8 bands): from 5 s (16 irreducible k-points) to 88 s (2,360 irreducible k-points) on 4 vCPUs (AMD EPYC), summing to 2.6 min.", "Together these used 2.7 vCPU-hours."]}}